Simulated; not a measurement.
{"formula": "Sn0.489Ca0.511Te", "space_group": "Fm-3m", "property": "random alloy", "of": {"alloy": "Sn1-xCaxTe", "x": 0.511}, "method": {"name": "r²SCAN+rVV10 on a special quasirandom cell of 90 atoms, at 0 K and without the entropy of mixing; the gap is HSE06's without spin–orbit coupling, self-consistent on one k-point, plus what a dense mesh adds in the end members, and with degenerate band edges averaged", "program": "The DFT code, and icet 4.0 for the arrangement", "known_error": "In our tests on seven alloys with a gap and no moments, whose interaction parameters were between 0 and 0.25 eV, those lay 0.03 eV from measured or fitted values on average, usually above."}, "notes": ["The distances are means over each shared site's 6 nearest atoms."], "values": {"band_gap_eV": null, "end_members_gaps_in_this_structure_eV": {"SnTe": 0.17, "CaTe": 2.29}, "mixing_energy_meV_per_atom": 30.7, "interaction_parameter_eV_per_shared_site": 0.246, "formation_energy_eV_per_atom": -1.093, "density_g_per_cm3": 5.31, "volume_Å3_per_atom": 32.2, "volume_above_vegards_law_percent": 1.2, "mean_nearest_neighbour_distances_Å": {"Sn–Te": 3.18, "Ca–Te": 3.18}}, "structure": {"cell": {"a": 6.363}, "sites": [[{"Sn": 0.489, "Ca": 0.511}, "4a", 0, 0, 0], ["Te", "4b", 0.5, 0.5, 0.5]], "relaxed_in": "r²SCAN+rVV10", "starting_structure": "one between the relaxed SnTe and CaTe, both begun in the structure of SnTe, which is a measured one from the Crystallography Open Database"}, "ground_state": {"method": "r²SCAN+rVV10", "program": "dft", "energy_above_hull_meV_per_atom": 31}, "notes_on_the_results": {"notes": ["Its gap in HSE06 has no value. Taken as they stand, this cell's levels give 1.68 eV, but that is 0.4 eV above the line between the end members' gaps, and so small a cell probably lacks the clusters that would narrow it.", "The structure is the supercell's average, in SnTe's symmetry, and the atoms lie up to 0.05 Å from its sites. A learned potential took the relaxation's first steps, and DFT finished it.", "The formation energy is relative to grey Sn, fcc Ca and trigonal Te."]}, "run_times": {"this_property": ["r²SCAN+rVV10 single point, 2 runs (2 atoms): 4 s (5×5×5 k-mesh, spin-polarised) and 4 s (9×9×9 k-mesh) on 4 vCPUs (AMD EPYC).", "r²SCAN+rVV10 relaxation (2 atoms, 7×7×7 k-mesh, 4 steps): 5 s on 4 vCPUs (AMD EPYC).", "r²SCAN+rVV10 single point with band energies, 3 runs (2 atoms, 7×7×7 k-mesh): from 4 s (bands at 11 k-points) to 7 s (bands at 377 k-points) on 4 vCPUs (AMD EPYC), summing to 16 s.", "r²SCAN+rVV10 single point with density of states (2 atoms, 13×13×13 k-mesh): 5 s on 4 vCPUs (AMD EPYC).", "r²SCAN+rVV10+SOC single point with density of states (2 atoms, 13×13×13 k-mesh): 10 s on 16 vCPUs (AMD EPYC).", "r²SCAN+rVV10+SOC single point with band energies (2 atoms, 13×13×13 k-mesh, bands at 9 k-points): 10 s on 4 vCPUs (AMD EPYC).", "r²SCAN+rVV10+SOC single point with band energies (2 atoms, 13×13×13 k-mesh, with a search for the band edges over many further k-points): 6 s on 16 vCPUs (AMD EPYC).", "The learned potential PET-MAD, first guess at the structure, which DFT may not use (2 atoms): 11 s on 4 vCPUs (AMD EPYC).", "r²SCAN+rVV10 single point, 5 runs (2 atoms): from 6 s (9×9×9 k-mesh) to 9 s (360 k-points) on 4 vCPUs (Intel Xeon), summing to 38 s.", "r²SCAN+rVV10 relaxation, 3 runs (2 atoms): from 5 s (5×5×5 k-mesh, 2 steps) to 8 s (4×4×4 k-mesh, 5 steps) on 4 vCPUs (Intel Xeon), summing to 19 s.", "r²SCAN+rVV10 relaxation (90 atoms, 2×2×2 k-mesh, 4 steps): 3.8 min on 16 vCPUs (Intel Xeon).", "r²SCAN+rVV10 single point with band energies, 6 runs (2 atoms): from 3 s (5×5×5 k-mesh, bands at 4 k-points) to 6 s (5×5×5 k-mesh, bands at 13 k-points) on 4 vCPUs (Intel Xeon), summing to 29 s.", "r²SCAN+rVV10 single point with band energies (90 atoms, 1 k-point, bands at 19 k-points): 3.8 min on 16 vCPUs (Intel Xeon).", "The learned potential PET-MAD, relaxations of the shaken end members, with the choice of their supercell (90 atoms): 39 s on 4 vCPUs (AMD EPYC).", "HSE06 single point with band energies, 4 runs (2 atoms, bands at 4 k-points): from 5 s (45 k-points) to 16 s (6×6×6 k-mesh) on 16 vCPUs, summing to 41 s.", "icet and the learned potential PET-MAD, search for a special quasirandom structure, and its relaxation to start DFT from (90 atoms): 30 s on 4 vCPUs (AMD EPYC).", "r²SCAN+rVV10+SOC single point with band energies, 2 runs (2 atoms, 45 k-points, bands at 4 k-points): 8 s each on 4 vCPUs (Intel Xeon).", "r²SCAN+rVV10+SOC single point with band energies (90 atoms, 1 k-point, bands at 2 k-points): 5.5 min on 16 vCPUs (Intel Xeon).", "HSE06 single point with unfolded bands (90 atoms, 1 k-point, bands at 3 k-points): 87 min on 32 vCPUs (Intel Xeon).", "Together these used 50 vCPU-hours.", "Of these, the runs added for a random alloy's supercell (methods run: r²SCAN+rVV10, a learned potential, HSE06, r²SCAN+rVV10+SOC) used 50 vCPU-hours.", "A calculation may also rest on runs that weren't added for it.", "Its runs, timed or not, include those on its pure end members."]}}